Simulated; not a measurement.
{"formula": "Ag4Au3In", "space_group": "Immm", "property": "orbital make-up of the electronic states", "method": {"name": "r²SCAN, with Löwdin's projections of the states", "program": "our DFT code", "known_error": "In our tests on 61 crystals, our DFT code and VASP agreed within 0.05 eV on a centre and 1 point on a share nine times in ten, but another choice of orbitals often changes a share by 10 to 60% of itself, and typically moves a centre by 0.1 eV, or by 0.3 for an early metal's d and 0.7 for a metal's p."}, "notes": ["Our DFT code projects the states on free atoms' orbitals, made orthogonal by Löwdin's method, and our own script averages over energy, so counts and shares are approximate.", "A shell's centre is the mean energy of the middle 80% of its filled states, over all its element's atoms, and its marks are the means around their 10% and 90% points. Its count includes its share of the bonds, so a formally empty shell has one too.", "Energies are from the Fermi level, and states are counted down to −12 eV, or −17 for In 5s and In 5p. A shell may have gaps between its marks, so its centre is a mean and needn't be a level. Weight in a distant band can pull a mark far out, and the centre too.", "Densities of states are of both spins, and are converged to about 5%, except beside narrow peaks and in dips. Those at the Fermi level are averaged over about 0.1 eV, so beside a steep edge they take in its tail.", "These states are calculated without spin–orbit coupling, which would split Au 5d and In 5p."], "caution": "Some of these results are doubtful; see the notes after them.", "values": {"filled_shells": {"Ag 4d": {"electrons_per_atom": 9.9, "centre_eV": -4.74, "lower_mark_eV": -6.2, "upper_mark_eV": -3.2}, "Au 5d": {"electrons_per_atom": 9.7, "centre_eV": -4.61, "lower_mark_eV": -6.2, "upper_mark_eV": -3.0}, "In 5s": {"electrons_per_atom": 1.4, "centre_eV": -5.92, "lower_mark_eV": -9.0, "upper_mark_eV": -1.0}, "In 5p": {"electrons_per_atom": 2.4, "centre_eV": -4.1, "lower_mark_eV": -7.3, "upper_mark_eV": -0.6}}, "states_at_the_fermi_level_per_eV_per_atom": 0.24, "mean_states_per_eV_per_atom_in_ranges_from_the_fermi_level": {"−1.5 to 0 eV": 0.27, "−0.3 to 0 eV": 0.26, "0 to 0.3 eV": 0.25, "0 to 1.5 eV": 0.26}, "shares_at_the_fermi_level_percent": {"In 5p": 21, "Au 5d": 10, "Ag 4d": 8, "In 5s": 6, "the rest": 54}, "states_at_the_fermi_level_per_eV_per_atom_of_its_element": {"Ag 4d": 0.041, "Au 5d": 0.063, "In 5s": 0.12, "In 5p": 0.41}}, "structure": {"cell": {"a": 4.079, "b": 4.196, "c": 16.691}, "sites": [["Ag", "4i", 0, 0, 0.2487], ["Ag", "4j", 0.5, 0, 0.1283], ["Au", "2a", 0, 0, 0], ["Au", "4j", 0.5, 0, 0.3728], ["In", "2c", 0.5, 0.5, 0]], "relaxed_in": "r²SCAN", "starting_structure": "a calculated one from the Alexandria database"}, "ground_state": {"method": "r²SCAN", "program": "our DFT code", "energy_above_hull_meV_per_atom": 14, "magnetic_order": "none"}, "notes_on_the_results": {"notes": ["Within 1.5 eV of the Fermi level the density of states, per eV and atom and averaged over about 0.1 eV, is highest (0.29) at −0.80 eV. Within 1.5 eV of the Fermi level it is lowest (0.23) at the upper end of that range.", "The rest of the states lies in shells that aren't named, such as most elements' outer s, or in no orbital, as between the atoms. At the Fermi level it is so large that the named shells are a poor description. Most metals' empty p shells aren't projected on, so their neighbours' counts and shares take in part of that weight.", "The remaining notes are on the crystal's structure and ground state.", "The crystal's relaxation moved far from the starting structure."]}, "run_times": {"this_property": ["Our DFT code, r²SCAN single point with density of states (8 atoms, 9×9×9 k-mesh, 17×17×17 k-mesh for the density of states): 38 s on 16 vCPUs (AMD EPYC)."]}}